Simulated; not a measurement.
{"formula": "RbLiHfF6", "space_group": "P-31c", "property": "refractive index and optical absorption", "method": {"name": "r²SCAN by independent particles, moved to HSE06's gap, without excitons, local fields, phonons or spin–orbit coupling", "program": "dft", "known_error": "In our tests on 54 crystals with direct gaps over 1.2 eV, it missed the refractive index measured below the gap by 3% on average, while Abbe numbers were about a quarter too high, and absorption near the edge was often only half the measured."}, "notes": ["The onsets rest on HSE06's gap, which is too narrow in such halides, and leave out excitons, which lower a real edge and so take back part of that error. In our tests on five, that gap lay from 1.5 eV under the measured edge of absorption to 0.3 above it.", "The remaining notes are on the crystal's structure and ground state.", "The gap of a halide in r²SCAN is typically 25 to 35% too narrow, by our tests."], "structure": {"cell": {"a": 5.392, "c": 12.181}, "sites": [["Rb", "2b", 0, 0, 0], ["Li", "2c", "1/3", "2/3", 0.25], ["Hf", "2d", "2/3", "1/3", 0.25], ["F", "12i", 0.0053, 0.3859, 0.6574]], "relaxed_in": "r²SCAN", "starting_structure": "a calculated one from the Alexandria database"}, "values": {"refractive_index_at_long_wavelengths": 1.41, "electronic_permittivity": 1.99, "refractive_index_at_589_nm": 1.42, "refractive_index_at_589_nm_by_polarisation": {"across c": 1.42, "along c": 1.41}, "birefringence_at_long_wavelengths": 0.004, "birefringence_at_589_nm": 0.004, "abbe_number": 93, "onset_of_direct_absorption_at_1_per_μm_eV": 9.66, "onset_above_band_gap_eV": 0.15, "onset_of_direct_absorption_at_10_per_μm_eV": 10.07, "direct_absorption_at_589_nm_per_μm": 0, "efficiency_of_an_ideal_solar_cell_0.5_μm_thick_by_direct_absorption_percent": 0.0}, "ground_state": {"method": "r²SCAN", "program": "dft", "energy_above_hull_meV_per_atom": 29, "magnetic_order": "none"}, "notes_on_the_results": {"notes": ["Every transition is moved up by 1.28 eV, which makes the least direct gap 9.51 eV, as in HSE06. That is also its band gap.", "The transition across r²SCAN's least direct gap, at Γ, is weak: its Kane energy 2|p|²/m is 0.65 eV, as a mean over polarisations (0.00 across c and 1.9 along c). The first transition at that point whose mean Kane energy is 1 eV or more lies 0.15 eV higher.", "Some polarisation reaches 1 per μm at 9.58 eV, and at 9.67 eV all of them do, a spread of 0.09 eV. By axis, it is first reached at 9.67 eV across c and 9.58 eV along c.", "Up to 17 eV, the mean ε₂, smoothed by 0.1 eV, has peaks of 5.1 at 10.5 eV, 1.2 at 12.2 eV and 2.3 at 14.4 eV."]}, "run_times": {"this_property": ["HSE06 single point with band energies (18 atoms, 32 k-points, bands at 1 k-point): 36 s on 16 vCPUs (Intel Xeon).", "r²SCAN single point with independent-particle optics (18 atoms, 75 k-points, 166 bands, k·p interpolation between the k-points): 1.8 min on 4 vCPUs (Intel Xeon).", "r²SCAN single point with independent-particle optics (18 atoms, 75 k-points, 1 k-point for the optics, 60 empty bands): 27 s on 4 vCPUs (Intel Xeon).", "Together these used 18 vCPU-minutes."]}}